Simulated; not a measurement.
{"formula": "CsV4Se8O24Cl", "space_group": "I4", "property": "band gap and magnetic moments under pressure", "method": {"name": "r²SCAN+U (U = 1 eV on V), from cells of slightly less and more volume with the shape and atoms relaxed, at 0 K", "program": "dft", "known_error": "In our tests of r²SCAN on nine mostly stiff crystals without moments, the gap's dE/d ln V was on average 1.0 eV from the measured one and its dE/dP 7 meV per GPa, though a soft crystal's error per GPa can be many times that, and those tests say nothing of a magnet's slopes."}, "notes": ["The remaining notes are on the crystal's structure and ground state.", "r²SCAN+U can choose the wrong magnetic order, or give one to a crystal that really has none.", "A U can give moments to a compound with one d electron that really has none, as it does the metal SrVO₃, and VO₂, whose ions really pair."], "caution": "Some of these results are doubtful; see the notes after them.", "values": {"gap_slope_with_pressure_meV_per_GPa": -47.0, "gap_slope_with_log_volume_eV": 1.03, "least_direct_gap_slope_with_log_volume_eV": 1.03, "log_moment_slope_with_log_volume": 0.15, "hydrostatic_bulk_modulus_GPa": 21.9}, "structure": {"cell": {"a": 12.937, "c": 7.086}, "sites": [["Cs", "2a", 0, 0, 0.0025], ["V", "8c", 0.2432, 0.2536, 0.7889], ["Se", "8c", 0.0329, 0.2305, 0.5068], ["Se", "8c", 0.0532, 0.6581, 0.008], ["Cl", "2a", 0, 0, 0.5019], ["O", "8c", 0.0395, 0.3763, 0.5098], ["O", "8c", 0.1021, 0.7207, 0.1954], ["O", "8c", 0.1044, 0.7212, 0.8224], ["O", "8c", 0.1065, 0.2055, 0.6959], ["O", "8c", 0.1092, 0.2078, 0.3196], ["O", "8c", 0.2101, 0.2742, 0.0094]], "relaxed_in": "r²SCAN+U (U = 1 eV on V)", "starting_structure": "a measured one from the Crystallography Open Database"}, "ground_state": {"method": "r²SCAN+U", "program": "dft", "energy_above_hull_meV_per_atom": 0, "band_gap_eV": 1.76, "magnetic_order": "ferromagnetic", "kind_of_order_is_decided_in_this_method": false}, "notes_on_the_results": {"notes": ["With 2% less and more volume (steps of 0.02 in ln V), and the shape and atoms relaxed, in the same magnetic order, the pressure changes by +0.48 and −0.40 GPa, which is a bulk modulus of 21.9 GPa. Each 1% of volume changes a by 0.44% and c by 0.12%.", "The r²SCAN+U gap changes by −21 meV when squeezed and by +21 meV when stretched, so dE/d ln V is 1.03 eV and dE/dP is −47.0 meV per GPa.", "The gap stays direct, so the least direct gap has nearly the same slope.", "The integral of the spin density's size, which is 0.14 μB per atom, changes by −0.31% when squeezed and by +0.29% when stretched, so d ln m/d ln V is 0.15. The net moment doesn't change.", "Its elastic constants didn't settle whether the structure is mechanically stable, and these results are for it with its symmetry kept.", "The remaining notes are on the crystal's structure and ground state.", "The magnetic order is undecided, since the lowest states are too close to rank with confidence.", "The gap depends on the order: in r²SCAN+U and on the same k-points, another state, with opposed spins and no net moment, has a gap that is 0.05 eV wider."]}, "run_times": {"this_property": ["r²SCAN+U relaxation in a fixed cell, 5 runs (38 atoms, 81 k-points, spin-polarised): from 48 s (2 steps) to 5.1 min (6 steps) on 16 vCPUs, summing to 13 min.", "r²SCAN+U single point with band energies, 3 runs (38 atoms, 81 k-points, bands at 11 k-points, spin-polarised): 61 to 84 s each on 16 vCPUs (Intel Xeon), summing to 3.5 min.", "Together these used 4.4 vCPU-hours."]}}